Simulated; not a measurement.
{"series": "A metal's adatom takes a ligand from the terrace and desorbs (the metal and its face: Nb on Nb(110); the atoms of that element that it already has: 2; its other ligands, which are O atoms: 1; the atoms of that element on the cell's terrace: 4)", "what_changes": "the element that it takes", "about": "These values are gathered from the members' own records, and the series may have further members that aren't given here. A pair of members is compared in the methods that have both. The methods disagree on it if two put it in opposite orders, each by more than any stated margin, and it's otherwise too close to tell if one is within that margin. Signs are counted likewise. A percentage is null where the mean size is within the margin. Agreement between methods doesn't show that they're right.", "quantities": [{"quantity": "the barrier to the ligand's uptake, from the lowest earlier minimum, in eV", "methods_and_checks": ["Plane-wave PAW DFT on slabs in the DFT code, with no zero-point terms. A learned potential proposed the structures, r²SCAN+rVV10 converged them, and any other method is a single point on those. This sort of step hasn't been checked against measurements. In a related check of 14 measured bonds of H, O, Cl and I atoms to metals, r²SCAN+rVV10 overbound by a mean 12% (28% in the four with a halogen), where RPBE erred by 5%. RPBE has no dispersion term, so can put a state that dispersion binds, as it does a large adsorbed molecule, far too high. The methods' agreement is therefore also counted without it. Each member's path starts from just one arrangement. So a difference of several tenths of an eV, or as much as a barrier itself, may only reflect the side from which the ligand comes, or a missed path."], "members": [{"member": "F", "note": "Its own record lists a doubt. It counts from a form of the surface 0.19 eV below the prepared one. Its path ends 0.37 eV above the lowest adsorbed product found.", "r²SCAN+rVV10": 0.69, "rev-vdW-DF2": 0.61, "RPBE": 0.74}, {"member": "Cl", "note": "Its own record lists a doubt. It counts from a form of the surface 0.41 eV below the prepared one. One of its adsorbed product's ligands still sits in a hollow of the terrace. The barrier's saddle is that of the approach across the terrace, with the new bond's atoms still 4.0 Å apart.", "r²SCAN+rVV10": 0.53, "rev-vdW-DF2": 0.42, "RPBE": 0.33}], "agreement": {"margin": 0.03, "all methods but RPBE": {"on_each_member's_sign": {"agree": 2, "disagree": 0}, "on_each_pair's_order": {"agree": 1, "disagree": 0}}, "all methods": {"on_each_member's_sign": {"agree": 2, "disagree": 0}, "on_each_pair's_order": {"agree": 1, "disagree": 0}}, "rev-vdW-DF2 against r²SCAN+rVV10": {"on_each_member's_sign": {"agree": 2, "disagree": 0}, "on_each_pair's_order": {"agree": 1, "disagree": 0}, "mean_difference": -0.095, "mean_absolute_difference_as_percent_of_the_mean_size": 15.6, "mean_absolute_difference_in_changes_between_members_as_percent_of_their_mean_size": 18.8}, "RPBE against r²SCAN+rVV10": {"on_each_member's_sign": {"agree": 2, "disagree": 0}, "on_each_pair's_order": {"agree": 1, "disagree": 0}, "mean_difference": -0.075, "mean_absolute_difference_as_percent_of_the_mean_size": 20.5, "mean_absolute_difference_in_changes_between_members_as_percent_of_their_mean_size": 156.3}}}, {"quantity": "the reaction energy of the ligand's uptake, to the lowest adsorbed product found, in eV", "methods_and_checks": ["Plane-wave PAW DFT on slabs in the DFT code, with no zero-point terms. A learned potential proposed the structures, r²SCAN+rVV10 converged them, and any other method is a single point on those. This sort of step hasn't been checked against measurements. In a related check of 14 measured bonds of H, O, Cl and I atoms to metals, r²SCAN+rVV10 overbound by a mean 12% (28% in the four with a halogen), where RPBE erred by 5%. RPBE has no dispersion term, so can put a state that dispersion binds, as it does a large adsorbed molecule, far too high. The methods' agreement is therefore also counted without it."], "members": [{"member": "F", "note": "Its own record lists a doubt. It counts from a form of the surface 0.19 eV below the prepared one.", "r²SCAN+rVV10": 0.28, "rev-vdW-DF2": 0.23}, {"member": "Cl", "note": "Its own record lists a doubt. It counts from a form of the surface 0.41 eV below the prepared one. One of its adsorbed product's ligands still sits in a hollow of the terrace.", "r²SCAN+rVV10": 0.25, "rev-vdW-DF2": 0.21, "RPBE": 0.17}]}, {"quantity": "the desorption energy of the lowest adsorbed product found, in eV", "methods_and_checks": ["Plane-wave PAW DFT on slabs in the DFT code, with no zero-point terms. A learned potential proposed the structures, r²SCAN+rVV10 converged them, and any other method is a single point on those. This sort of step hasn't been checked against measurements. In a related check of 14 measured bonds of H, O, Cl and I atoms to metals, r²SCAN+rVV10 overbound by a mean 12% (28% in the four with a halogen), where RPBE erred by 5%. RPBE has no dispersion term, so can put a state that dispersion binds, as it does a large adsorbed molecule, far too high. The methods' agreement is therefore also counted without it."], "members": [{"member": "F", "note": "Its own record lists a doubt.", "r²SCAN+rVV10": 3.81, "rev-vdW-DF2": 3.14, "RPBE": 1.62}, {"member": "Cl", "note": "Its own record lists a doubt. One of its adsorbed product's ligands still sits in a hollow of the terrace.", "r²SCAN+rVV10": 5.49, "rev-vdW-DF2": 4.78, "RPBE": 2.54}], "agreement": {"margin": 0.03, "all methods but RPBE": {"on_each_member's_sign": {"agree": 2, "disagree": 0}, "on_each_pair's_order": {"agree": 1, "disagree": 0}}, "all methods": {"on_each_member's_sign": {"agree": 2, "disagree": 0}, "on_each_pair's_order": {"agree": 1, "disagree": 0}}, "rev-vdW-DF2 against r²SCAN+rVV10": {"on_each_member's_sign": {"agree": 2, "disagree": 0}, "on_each_pair's_order": {"agree": 1, "disagree": 0}, "mean_difference": -0.69, "mean_absolute_difference_as_percent_of_the_mean_size": 14.8, "mean_absolute_difference_in_changes_between_members_as_percent_of_their_mean_size": 2.4}, "RPBE against r²SCAN+rVV10": {"on_each_member's_sign": {"agree": 2, "disagree": 0}, "on_each_pair's_order": {"agree": 1, "disagree": 0}, "mean_difference": -2.57, "mean_absolute_difference_as_percent_of_the_mean_size": 55.3, "mean_absolute_difference_in_changes_between_members_as_percent_of_their_mean_size": 45.2}}}, {"quantity": "the reaction energy, to the product in the gas, in eV", "methods_and_checks": ["Plane-wave PAW DFT on slabs in the DFT code, with no zero-point terms. A learned potential proposed the structures, r²SCAN+rVV10 converged them, and any other method is a single point on those. This sort of step hasn't been checked against measurements. In a related check of 14 measured bonds of H, O, Cl and I atoms to metals, r²SCAN+rVV10 overbound by a mean 12% (28% in the four with a halogen), where RPBE erred by 5%. RPBE has no dispersion term, so can put a state that dispersion binds, as it does a large adsorbed molecule, far too high. The methods' agreement is therefore also counted without it."], "members": [{"member": "F", "note": "Its own record lists a doubt. It counts from a form of the surface 0.19 eV below the prepared one.", "r²SCAN+rVV10": 4.09, "rev-vdW-DF2": 3.37, "RPBE": 2.03}, {"member": "Cl", "note": "Its own record lists a doubt. It counts from a form of the surface 0.41 eV below the prepared one. One of its adsorbed product's ligands still sits in a hollow of the terrace.", "r²SCAN+rVV10": 5.74, "rev-vdW-DF2": 4.99, "RPBE": 2.71}], "agreement": {"margin": 0.03, "all methods but RPBE": {"on_each_member's_sign": {"agree": 2, "disagree": 0}, "on_each_pair's_order": {"agree": 1, "disagree": 0}}, "all methods": {"on_each_member's_sign": {"agree": 2, "disagree": 0}, "on_each_pair's_order": {"agree": 1, "disagree": 0}}, "rev-vdW-DF2 against r²SCAN+rVV10": {"on_each_member's_sign": {"agree": 2, "disagree": 0}, "on_each_pair's_order": {"agree": 1, "disagree": 0}, "mean_difference": -0.735, "mean_absolute_difference_as_percent_of_the_mean_size": 15.0, "mean_absolute_difference_in_changes_between_members_as_percent_of_their_mean_size": 1.8}, "RPBE against r²SCAN+rVV10": {"on_each_member's_sign": {"agree": 2, "disagree": 0}, "on_each_pair's_order": {"agree": 1, "disagree": 0}, "mean_difference": -2.54, "mean_absolute_difference_as_percent_of_the_mean_size": 51.8, "mean_absolute_difference_in_changes_between_members_as_percent_of_their_mean_size": 58.8}}}]}